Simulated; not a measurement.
{"formula": "V3Se4", "space_group": "P6_3/m", "property": "Bader charges", "method": {"name": "r²SCAN, with Bader's analysis of the density", "program": "our DFT code", "known_error": "In our tests on over 100 crystals, our DFT code's and VASP's mean charges of an element differed by 0.01 e in the median, and by about 0.3 e at most, in perchlorates, where our DFT code's match a calculation with all the electrons."}, "notes": ["Sites are numbered by element in the order of the structure's list, and are given only where an element's atoms differ by 0.05 e or more.", "A Bader charge is not an oxidation state: in a salt it's usually smaller, and in an alloy it also counts how the atoms share the space.", "Our own script averages the atoms' charges, and gives any maximum of the density on a bond between two like atoms of a non-metal or metalloid to those atoms.", "Electrons between the atoms, as in an electride, count as an atom's unless the density has a maximum there.", "The remaining notes are on the crystal's structure and ground state.", "Without a U, r²SCAN can turn an insulating sulfide or selenide with moments into a metal, as r²SCAN did GaV₄S₈ in our tests, though most such metals had no gap in HSE06 either.", "r²SCAN can give a metal moments that are too large, or that the real one lacks, and can choose the wrong order.", "r²SCAN's large moments on V made several metals' volumes over 5% too large in our tests."], "caution": "The crystal's structure or ground state is in some doubt; see the notes after the results.", "values": {"mean_charges_e": {"V": 1.32, "Se": -0.99}, "charges_of_unlike_sites_e": {"Se1": -1.11, "Se2": -0.95}, "mean_basin_volumes_Å3": {"V": 10.7, "Se": 27.5}}, "structure": {"cell": {"a": 9.745, "c": 3.648}, "sites": [["V", "6h", 0.4878, 0.1289, 0.25], ["Se", "2c", "1/3", "2/3", 0.25], ["Se", "6h", 0.3501, 0.3049, 0.25]], "relaxed_in": "r²SCAN", "starting_structure": "a guess, made by putting other elements into another crystal's structure, and relaxing or resizing it with learned potentials"}, "ground_state": {"method": "r²SCAN", "program": "our DFT code", "energy_above_hull_meV_per_atom": 51, "magnetic_order": "antiferromagnetic"}, "notes_on_the_results": {"notes": ["The basins leave out 5% of the cell, where the density is under 0.001 electrons per bohr³.", "The remaining notes are on the crystal's structure and ground state.", "The crystal lies 51 meV per atom above another structure of this formula, a measured one (COD 1538612) in space group C2/m.", "A non-collinear magnetic order, of which none was calculated, is likely to be lower.", "In its magnetic order, a distortion strains the crystal by up to 1.0% and shifts atoms by up to 0.05 Å, which is averaged out in the structure that is given."]}, "run_times": {"this_property": ["Our DFT code, r²SCAN single point with Bader charges (28 atoms, 324 k-points, spin-polarised): 3.6 min on 32 vCPUs (AMD EPYC)."]}}